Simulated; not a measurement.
{"formula": "Ba2ErCu3O6", "space_group": "P4/mmm", "property": "magnetic ordering temperature, exchange couplings and magnons", "method": {"name": "r²SCAN linear response, with a classical Monte Carlo", "program": "Our DFT code and UppASD 6.0.2"}, "notes": ["The spins are turned slightly, with all the electrons free to relax, and the energy is mapped on E = −Σ J e·e over pairs of unit vectors, so a positive J favours parallel spins.", "The response leaves out the U with which the crystal was relaxed.", "The Curie–Weiss temperature is much rougher than an ordering temperature, and can have the wrong sign where couplings compete.", "A coupling's neighbours are the number of such pairs that an atom of its first site has, on average.", "With the same couplings, quantum spins S would have mean-field and Curie–Weiss temperatures (S + 1)/S times as large as these classical ones.", "An element's sites are numbered as they come in the structure.", "The remaining notes are on the crystal's structure and ground state.", "Er is calculated as trivalent, with its 4f electrons held in the core, so their moment and levels are left out. Its PAW file is pslibrary's, regenerated with an added f projector that was set by agreement with VASP.", "In our tests on ten oxides and oxychlorides of divalent Cu, the gap in r²SCAN with a U missed measured ones by 0.4 eV on average, and was from 1.0 too narrow to 0.4 too wide.", "r²SCAN+U can choose the wrong magnetic order, or give one to a crystal that really has none."], "caution": "Some of these results are doubtful; see the notes after them.", "structure": {"cell": {"a": 3.841, "c": 11.858}, "sites": [["Ba", "2g", 0, 0, 0.3044], ["Er", "1a", 0, 0, 0], ["Cu", "1d", 0.5, 0.5, 0.5], ["Cu", "2h", 0.5, 0.5, 0.1354], ["O", "2h", 0.5, 0.5, 0.3472], ["O", "4i", 0, 0.5, 0.1181]], "relaxed_in": "r²SCAN+U (U = 3 eV on Cu)", "starting_structure": "a calculated one from the Open Quantum Materials Database"}, "values": {"neel_temperature_without_4f_moments_K": 231, "mean_field_temperature_without_4f_moments_K": 395, "curie_weiss_temperature_without_4f_moments_K": -340, "model_keeps_the_order": true, "magnon_bandwidth_meV": 440, "fastest_magnon_speed_km_per_s": 140, "slowest_magnon_speed_km_per_s": 7.0, "mean_spins_with_what_they_induce_μB": {"Cu2": 0.64}, "chief_couplings": [{"pair": "Cu2–Cu2", "distance_Å": 3.21, "neighbours": 1, "spins": "opposed", "J_meV": -2.9}, {"pair": "Cu2–Cu2", "distance_Å": 3.84, "neighbours": 4, "spins": "opposed", "J_meV": -20.3}, {"pair": "Cu2–Cu2", "distance_Å": 5.01, "neighbours": 4, "spins": "parallel", "J_meV": 0.5}, {"pair": "Cu2–Cu2", "distance_Å": 5.43, "neighbours": 4, "spins": "parallel", "J_meV": 5.5}, {"pair": "Cu2–Cu2", "distance_Å": 7.68, "neighbours": 4, "spins": "parallel", "J_meV": -5.1}, {"pair": "Cu2–Cu2", "distance_Å": 8.59, "neighbours": 8, "spins": "opposed", "J_meV": -1.3}, {"pair": "Cu2–Cu2", "distance_Å": 8.65, "neighbours": 1, "spins": "opposed", "J_meV": -0.01}, {"pair": "Cu2–Cu2", "distance_Å": 10.86, "neighbours": 4, "spins": "parallel", "J_meV": 1.8}]}, "ground_state": {"method": "r²SCAN+U", "program": "our DFT code", "energy_above_hull_meV_per_atom": 0, "magnetic_order_without_4f_moments": "antiferromagnetic"}, "notes_on_the_results": {"notes": ["In this calculation it is an insulator, with a gap of 0.36 eV. That is judged on a k-mesh, between whose points so narrow a gap may close. The 4f spins of Er are left out, since those electrons are held in the core. So these results are for the other spins alone. In the real crystal the 4f spins couple to those, which can change the order, its temperature and its magnons, most where the other spins' own couplings are weak.", "All of one atom's couplings add up to: Cu2 +102 meV. In such a sum each counts as positive where it favours this order. The model fades them out between 7 and 14 Å, and each sum is of the faded ones, though the chief couplings are given whole. In the model, parallel spins lie 95 meV per spin above this order, with the structure held.", "In the model this order is stable against every small turn, so no spiral, canting or other order lies lower.", "In one direction its order has next to no stiffness, since its layers or chains are hardly coupled or since couplings cancel, and a lone layer or chain of such spins never quite orders. So the Monte Carlo's figure is only an estimate: the temperature at which the order spreads across the finite sample that was simulated, or across one of its layers. Whether and where the real crystal orders would depend on its anisotropy and on quantum fluctuations, which are left out.", "The magnons are from linear spin-wave theory without anisotropy. The highest magnons lie above this calculation's gap of about 0.36 eV, though the theory assumes that they lie far below the electrons' own excitations. So their bandwidth may be far too high.", "The response is on a k-mesh of 72 points, with a smearing of 0.05 eV.", "On Cu, r²SCAN's magnons are probably too high, as Sr₂CuO₂Cl₂'s are by nearly half."]}, "run_times": {"this_property": ["Our DFT code, r²SCAN single point (24 atoms, 75 k-points, spin-polarised, light settings): 45 s on 4 vCPUs (AMD EPYC).", "Our DFT code, r²SCAN single point with exchange couplings (24 atoms, 72 k-points, spin-polarised): 6.1 min on 16 vCPUs (Intel Xeon).", "UppASD, classical Heisenberg Monte Carlo temperature scan with the model's ground state and spin waves (4 spins and 248 couplings per cell, supercells of some thousands of spins): 3.6 min on 2 vCPUs (AMD EPYC).", "Together these used 1.8 vCPU-hours."]}}